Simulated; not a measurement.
{"formula": "Co2TaGa", "space_group": "Fm-3m", "property": "relaxed structure and formation energy", "method": {"name": "r²SCAN", "program": "dft", "known_error": "On magnetic metals in our tests, it missed measured formation enthalpies by 0.08 eV per atom and volumes by 2% on average."}, "notes": ["A learned potential took the relaxation's first steps, and DFT finished it. No distortion of lower symmetry was looked for, except any that an order of spins or orbitals brings, so the crystal may be unstable against one.", "The values with spin–orbit coupling rest on a further run, with no atom moved and the spins started along c. All the others leave it out.", "The hull is built from a list of measured and predicted phases of these elements, in the same method. Most of those were relaxed by a learned potential and then loosely by DFT, which in a few left the potential's cell as it was.", "In our tests the cohesive energies of 22 transition metals missed by 0.4 eV per atom on average, and a compound carries its elements' errors in proportion.", "The states at the Fermi level are averaged over about 0.1 eV.", "Our list of phases has no other structure of this formula, so none was compared.", "r²SCAN puts the magnetic metals Cr, Fe and Co too low in energy beside many of their compounds, so one that has been made can seem unstable, most of all where that element is among its competing phases. In our tests, the formation energies of CoSb, Co₂P, Zr₂Co, HfCo₂, FeGe, FeSi and Cr₃Si lay about 0.1 to 0.2 eV per atom above measured ones, but those of Pt's alloys with Cr or Fe (CrPt₃, FePt, FePt₃ and Fe₃Pt) lay about as far below.", "r²SCAN can give a metal moments that are too large, or that the real one lacks, and can choose the wrong order."], "values": {"formation_energy_eV_per_atom": -0.37, "energy_above_hull_meV_per_atom": 0, "cohesive_energy_eV_per_atom": 5.43, "band_gap_eV": 0.0, "states_at_fermi_level_per_eV_per_atom": 0.18, "unenhanced_sommerfeld_coefficient_mJ_per_K2_per_mol_of_atoms": 0.43, "density_g_per_cm3": 11.85, "volume_Å3_per_atom": 12.91, "magnetic_order": "ferromagnetic", "kind_of_order_is_decided_in_this_method": true, "net_moment_μB_per_formula_unit": 2.0, "formation_energy_with_spin_orbit_eV_per_atom": -0.37, "band_gap_with_spin_orbit_eV": 0.0, "states_at_fermi_level_with_spin_orbit_per_eV_per_atom": 0.19, "dimensions_of_bonding": 3, "is_polar": false, "nearest_neighbours_Å": {"Co–Ga": 2.56, "Co–Ta": 2.56}, "neighbours": {"Co": "4 Ta at 2.56 Å, 4 Ga at 2.56 Å and 6 Co at 2.96 Å", "Ta": "8 Co at 2.56 Å and 6 Ga at 2.96 Å", "Ga": "8 Co at 2.56 Å and 6 Ta at 2.96 Å"}, "lowest_mixture_of_other_formulas": [{"formula": "TaCo3Ga2", "space_group": "P-3m1", "share_of_atoms": 0.75, "formation_energy_eV_per_atom": -0.275, "structure_is_from": "Alexandria"}, {"formula": "TaCo", "space_group": "Pm-3m", "share_of_atoms": 0.25, "formation_energy_eV_per_atom": -0.207, "structure_is_from": "the Materials Project"}], "energy_above_that_mixture_meV_per_atom": -111}, "measured": ["Measured at an unlisted temperature: a = 5.923 Å (Kristallografiya 9, 737, 1964; COD 1524886). The relaxed volume is 0.6% smaller.", "Measured: volume 12.99 Å³/atom (diffraction)."], "structure": {"cell": {"a": 5.912}, "sites": [["Co", "8c", 0.25, 0.25, 0.25], ["Ta", "4a", 0, 0, 0], ["Ga", "4b", 0.5, 0.5, 0.5]], "relaxed_in": "r²SCAN", "before_relaxation": {"source": "a measured one from the Crystallography Open Database", "space_group": "Fm-3m", "cell": {"a": 5.923}, "sites": [["Co", "8c", 0.25, 0.25, 0.25], ["Ta", "4a", 0, 0, 0], ["Ga", "4b", 0.5, 0.5, 0.5]]}}, "notes_on_the_results": {"notes": ["The formation energy is relative to ferromagnetic fcc Co (lower in r²SCAN than its usual form), bcc Ta and α-Ga.", "The relaxed crystal is itself among the listed phases, one from the Materials Project, and the Materials Project or the COD lists a sample in its space group.", "Its electrons could fill whole bands, but these overlap the next by at least 1.32 eV."]}, "run_times": {"relaxation_and_ground_state": ["r²SCAN single point, 10 runs: from 2 s (4 atoms, 1,024 k-points, light settings) to 34 s (8 atoms, 864 k-points, spin-polarised) on 4 vCPUs (AMD EPYC), summing to 2.1 min.", "r²SCAN single point (16 atoms, 256 k-points, spin-polarised, light settings): 11 s on 16 vCPUs (AMD EPYC).", "r²SCAN relaxation (4 atoms, 9×9×9 k-mesh, spin-polarised, 4 steps): 26 s on 4 vCPUs (AMD EPYC).", "r²SCAN relaxation, 3 runs (spin-polarised): from 37 s (4 atoms, 16×16×16 k-mesh, 3 steps) to 79 s (8 atoms, 392 k-points, 6 steps) on 16 vCPUs (AMD EPYC), summing to 3.1 min.", "r²SCAN single point with band energies, 2 runs (4 atoms, 16×16×16 k-mesh, spin-polarised): 15 s (bands at 5 k-points) and 20 s (bands at 145 k-points) on 4 vCPUs (AMD EPYC).", "r²SCAN single point with density of states (4 atoms, 14×14×14 k-mesh, spin-polarised): 14 s on 4 vCPUs (AMD EPYC).", "r²SCAN+SOC single point with density of states (4 atoms, 14×14×14 k-mesh): 32 s on 16 vCPUs (AMD EPYC).", "Together these used 75 vCPU-minutes."]}}